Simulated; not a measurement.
{"formula": "TiTa3V8", "space_group": "P3m1", "property": "plasma frequency and Fermi velocity", "method": {"name": "r²SCAN", "program": "The DFT code and BoltzTraP2 26.3.1", "known_error": "In our tests on 28 metals, its plasma frequencies missed the measured ones by 13% in the median and were mostly too high, most of all in the magnets Fe and FeSn, at 1.7 and 2.6 times the measured."}, "notes": ["BoltzTraP2 interpolated the bands from 991 irreducible k-points. The sums over the Fermi surface are at 300 K, without spin–orbit coupling. The plasma frequency is Drude's, unscreened. All electrons are taken to have one mean free path λ, which isn't calculated. Correlations that make electrons heavier are left out."], "structure": {"cell": {"a": 5.053, "c": 8.052}, "sites": [["Ti", "1a", 0, 0, 0], ["Ta", "1a", 0, 0, 0.3751], ["Ta", "1b", "1/3", "2/3", 0.4999], ["Ta", "1b", "1/3", "2/3", 0.8751], ["V", "1c", "2/3", "1/3", 0.4372], ["V", "1c", "2/3", "1/3", 0.938], ["V", "3d", 0.4962, 0.5038, 0.187], ["V", "3d", 0.837, 0.163, 0.6878]], "relaxed_in": "r²SCAN", "starting_structure": "a calculated one from the Alexandria database"}, "values": {"plasma_frequency_eV": 2.36, "rms_fermi_velocity_1e5_m_per_s": 1.59, "resistivity_times_mean_free_path_1e-16_ohm_m2": 15.4, "lowest_plasma_frequency_eV": 2.15, "highest_plasma_frequency_eV": 2.46, "resistivity_times_mean_free_path_along_best_axis_1e-16_ohm_m2": 13.9, "resistivity_times_mean_free_path_along_worst_axis_1e-16_ohm_m2": 19.6}, "ground_state": {"method": "r²SCAN", "program": "dft", "energy_above_hull_meV_per_atom": 29, "magnetic_order": "none"}, "notes_on_the_results": {"notes": ["The plasma frequency is 2.46 eV in the ab plane and 2.15 along c, with a root mean square of 2.36. On their own k-mesh, these sums have 1.25 states per eV and atom at the Fermi level.", "The resistivity times λ is 13.9 × 10⁻¹⁶ Ω m² in the ab plane and 19.6 along c, with a harmonic mean of 15.4."]}, "run_times": {"this_property": ["r²SCAN single point with band energies (12 atoms, 288 k-points, bands at 54 k-points): 34 s on 4 vCPUs (AMD EPYC).", "r²SCAN single point with band energies, 6 runs (12 atoms, 288 k-points): from 16 s (bands at 147 k-points) to 71 s (bands at 991 k-points) on 16 vCPUs (AMD EPYC), summing to 3.6 min.", "BoltzTraP2, band interpolation and Boltzmann transport, 4 runs (12 atoms, 10 bands): from 4 s (54 irreducible k-points) to 8 s (991 irreducible k-points) on 4 vCPUs (AMD EPYC), summing to 20 s.", "Together these used 62 vCPU-minutes."]}}